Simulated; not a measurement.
{"formula": "Y6AgIn3", "space_group": "P2_1/m", "property": "electric field gradients and quadrupole couplings", "method": {"name": "r²SCAN", "program": "dft", "known_error": "In our tests on 74 crystals, none a known magnet or with a U, 83 quadrupole couplings lay typically 10% from the measured ones, but small ones can be far off, and in four salts with nearly degenerate d orbitals Fe's Mössbauer splittings were mostly 1.6 to 3 times too large."}, "notes": ["The gradients are for atoms at rest. Vzz is the tensor's principal value of largest size. A coupling is the size of eQVzz/h, for the isotope's tabulated quadrupole moment Q (Stone, IAEA, INDC(NDS)-0833, 2021). A site's number counts its element's sites in the structure's order.", "Spin–orbit coupling is left out, which can move the gradients at and beside In. In our tests it moved some heavy elements' by next to nothing, and Bi's in Bi₂Se₃ by over half.", "The gradients are those of the magnetic state, whose order, uneven filling of the orbitals or slight distortion can give a site a gradient or an asymmetry that the structure's symmetry forbids. Where it makes a site's atoms differ, the largest is given. An NQR line leaves out the hyperfine field of that order, which would split it."], "caution": "Some of these results are doubtful; see the notes after them.", "structure": {"cell": {"a": 9.272, "b": 5.318, "c": 11.693, "beta": 108.59}, "sites": [["Y", "2e", 0.0358, 0.25, 0.4126], ["Y", "2e", 0.2621, 0.25, 0.0004], ["Y", "2e", 0.3634, 0.25, 0.3337], ["Y", "2e", 0.3999, 0.25, 0.6276], ["Y", "2e", 0.6512, 0.25, 0.1848], ["Y", "2e", 0.837, 0.25, 0.8307], ["Ag", "2e", 0.5475, 0.25, 0.891], ["In", "2e", 0.1218, 0.25, 0.7163], ["In", "2e", 0.7221, 0.25, 0.5313], ["In", "2e", 0.9741, 0.25, 0.1202]], "relaxed_in": "r²SCAN", "starting_structure": "a calculated one from the Alexandria database"}, "values": {"sites": {"Y1": {"Vzz_1e21_V_per_m2": -1.84, "asymmetry": 0.58}, "Y2": {"Vzz_1e21_V_per_m2": -2.04, "asymmetry": 0.2}, "Y3": {"Vzz_1e21_V_per_m2": -3.82, "asymmetry": 0.13}, "Y4": {"Vzz_1e21_V_per_m2": -3.83, "asymmetry": 0.11}, "Y5": {"Vzz_1e21_V_per_m2": 3.06, "asymmetry": 0.35}, "Y6": {"Vzz_1e21_V_per_m2": 3.83, "asymmetry": 0.83}, "Ag": {"Vzz_1e21_V_per_m2": -4.92, "asymmetry": 0.67}, "In1": {"Vzz_1e21_V_per_m2": 4.57, "asymmetry": 0.88, "Vzz_axis": "at 28° to its shortest bond (to Y)", "isotope": "115In", "quadrupole_coupling_size_MHz": 85.3, "highest_NQR_line_MHz": 13.3}, "In2": {"Vzz_1e21_V_per_m2": -8.67, "asymmetry": 0.5, "Vzz_axis": "along b", "isotope": "115In", "quadrupole_coupling_size_MHz": 162, "highest_NQR_line_MHz": 26.4}, "In3": {"Vzz_1e21_V_per_m2": -9.01, "asymmetry": 0.16, "Vzz_axis": "at 59° to its shortest bond (to Y)", "isotope": "115In", "quadrupole_coupling_size_MHz": 168, "highest_NQR_line_MHz": 28.0}}}, "ground_state": {"method": "r²SCAN", "program": "dft", "energy_above_hull_meV_per_atom": 85, "magnetic_order": "ferromagnetic", "kind_of_order_is_decided_in_this_method": false}, "notes_on_the_results": {"notes": ["By Löwdin's projections, In1's p orbital along the axis of Vzz holds 0.81 electrons, and the two across it 0.86 each on average; In2's p orbital along the axis of Vzz holds 0.95 electrons, and the two across it 0.84 each on average; In3's p orbital along the axis of Vzz holds 0.97 electrons, and the two across it 0.77 each on average. These counts move charge from anions to cations, so they compare only between sites with like neighbours, and to about 0.03 electron. In our tests an imbalance of under 0.2 electron followed the gradient poorly.", "At Y1, Y2, Y3, Y4, Y5, Y6 and Ag, a coarser mesh of k-points may change the gradient by up to a quarter, or by 0.04 × 10²¹ V/m² where it is small.", "Where the asymmetry is near 1, Vzz's sign and axis say little.", "The remaining notes are on the crystal's structure and ground state.", "The magnetic order is undecided, since the lowest states are too close to rank with confidence. DFT often gives a metal weak moments that the real one lacks, so this one's may not be real."]}, "run_times": {"this_property": ["r²SCAN single point with electric field gradients, 2 runs (20 atoms, spin-polarised): 2.3 min (168 k-points) and 5.1 min (360 k-points) on 16 vCPUs (Intel Xeon).", "r²SCAN single point (20 atoms, 192 k-points, spin-polarised): 5.5 min on 16 vCPUs (Intel Xeon).", "Together these used 3.4 vCPU-hours."]}}